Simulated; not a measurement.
{"formula": "Cu3(AsO4)2", "space_group": "P-1", "property": "surface energy and band edges", "of": {"face": "(1 0 0)", "termination": "half a plane of Cu, with O at 0.66 Å, O at 1.01 Å, Cu at 1.22 Å, O at 1.47 Å and As at 1.69 Å beneath it as cut"}, "method": {"name": "r²SCAN on a slab, with HSE06 for the band edges that are marked so", "program": "dft", "known_error": "Magnets with a gap are untested, and on ten faces of other crystals ionisation energies were on average 0.8 eV too low in r²SCAN and 0.4 eV off in HSE06, and up to 1.7 and 1.1 too low."}, "notes": ["The slab was started in the crystal's magnetic order, and no other was tried at the face.", "The band edges are the crystal's own, and leave out the face's states in the gap.", "The moments are sizes, for each element's outermost atoms, however deep those lie. Each is within a sphere whose radius is about 0.4 of its atom's shortest bond, so a change in that bond at the face changes the value by that alone.", "The cut leaves half of one plane on each side, and a face that ends in a whole plane can have very different values.", "The cut breaks 12.1 Cu–O (1.91 to 1.97 Å) bonds per nm², for the two new faces together.", "The slab's atoms weren't shaken in DFT, so any distortion that orders the orbitals at the face may have been missed. In our tests with a U on six faces whose ions have a choice of orbitals, shaking lowered two surface energies, by 12 and 23%.", "The slab is bare and stoichiometric. A learned potential (PET-OMat) chose its cut and starting positions, from which r²SCAN relaxed it, with its middle held. A reconstruction may have been missed.", "The remaining notes are on the crystal's structure and ground state.", "r²SCAN can choose the wrong magnetic order, or give one to a crystal that really has none."], "caution": "Some of these results are doubtful; see the notes after them.", "values": {"surface_energy_J_per_m2": 0.65, "ionisation_energy_eV": 6.96, "electron_affinity_eV": 5.53, "ionisation_energy_hse06_eV": 8.25, "electron_affinity_hse06_eV": 4.29, "gap_at_face_eV": 0.66, "filled_surface_states_above_valence_top_eV": 0.11, "empty_surface_states_below_conduction_bottom_eV": 0.65, "tensile_surface_stress_averaged_over_directions_N_per_m": 0.5, "outer_atoms_move_out_from_slab_middle_A": {"Cu": -0.99}, "moment_within_spheres_of_topmost_atoms_μB": {"Cu": 0.62}, "their_moment_within_spheres_in_the_crystal_μB": {"Cu": 0.67}}, "structure": {"cell": {"a": 5.038, "b": 5.499, "c": 6.344, "alpha": 71.34, "beta": 86.68, "gamma": 68.29}, "sites": [["Cu", "1a", 0, 0, 0], ["Cu", "2i", 0.2623, 0.1997, 0.3288], ["As", "2i", 0.3616, 0.346, 0.7825], ["O", "2i", 0.1426, 0.6635, 0.6392], ["O", "2i", 0.2157, 0.2127, 0.0236], ["O", "2i", 0.315, 0.6551, 0.1607], ["O", "2i", 0.3789, 0.1232, 0.6379]], "relaxed_in": "r²SCAN", "starting_structure": "a calculated one from the Materials Project", "slab": {"atoms": 130, "thickness_A": 23.3, "surface_cell": {"a": 6.34, "b": 10.8, "gamma": 74.8}}}, "ground_state": {"method": "r²SCAN", "program": "dft", "energy_above_hull_meV_per_atom": 0, "magnetic_order": "antiferromagnetic"}, "notes_on_the_results": {"notes": ["Relaxing moves Cu atoms by up to 1.3 Å, so the values are of a face that has rearranged, and may no longer end as it was cut.", "The remaining notes are on the crystal's structure and ground state.", "Without a U, the gap in r²SCAN of a compound with moments on an open d shell can be several times too narrow."]}, "run_times": {"this_property": ["The learned potential PET-OMat, first guess at the structure, which DFT may not use (26 atoms): 8 s on 4 vCPUs (Intel Xeon).", "The learned potential PET-OMat, screening and relaxations of candidate slabs, 4 runs: from 2.0 min (at most 96 atoms, 1 face) to 5.2 min (at most 96 atoms, 9 faces) on 16 vCPUs, summing to 15 min.", "r²SCAN relaxation in a fixed cell, 6 runs (spin-polarised, cell with vacuum): from 34 s (52 atoms, 6 k-points, 5 steps) to 12 min (130 atoms, 12 k-points, 8 steps) on 16 vCPUs (AMD EPYC), summing to 22 min.", "r²SCAN single point, 14 runs (spin-polarised): from 13 s (26 atoms, 60 k-points) to 7.5 min (130 atoms, 15 k-points, cell with vacuum) on 16 vCPUs (AMD EPYC), summing to 24 min.", "r²SCAN single point with band energies, 4 runs (spin-polarised): from 10 s (26 atoms, 24 k-points, bands at 1 k-point) to 12 min (130 atoms, 15 k-points, bands at 17 k-points, cell with vacuum) on 16 vCPUs (AMD EPYC), summing to 22 min.", "HSE06 single point with band energies (26 atoms, 24 k-points, bands at 2 k-points, spin-polarised): 71 s on 16 vCPUs (AMD EPYC).", "HSE06 single point (52 atoms, 6 k-points, spin-polarised, cell with vacuum): 56 min on 16 vCPUs (AMD EPYC).", "HSE06 single point, 2 runs (78 atoms, 6 k-points, spin-polarised, cell with vacuum): 1.7 h each on 32 vCPUs (AMD EPYC).", "Together these used 145 vCPU-hours.", "These runs were for 4 cuts of its faces together."]}}